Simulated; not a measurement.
{"formula": "CaCdGe", "space_group": "P-62m", "property": "Seebeck coefficient against doping and temperature", "of": {"carriers": "electrons"}, "method": {"name": "Boltzmann equation at a constant relaxation time, on r²SCAN's bands with spin–orbit coupling", "program": "The DFT code and BoltzTraP2 26.3.1", "known_error": "In our tests on six undoped semimetals at 300 K, it had the wrong sign in four, and missed the measured coefficients by 9 to 177 μV/K. In later tests with the DFT code on ScAs and WSi₂, whose bands overlap by over 1 eV, it had the right signs, and missed their small coefficients by up to 7 μV/K. Our only test on a doped crystal whose bands overlap by over 0.1 eV in r²SCAN was Cu₃SbSe₄, which is really a semiconductor, and there it missed measured coefficients by up to 340 μV/K."}, "notes": ["BoltzTraP2 interpolated the bands from 372 k-points that symmetry leaves distinct, and misses further points near the edges by about 1 meV.", "Each mass is that of one parabolic band with as many electrons and the same conductivity or Seebeck coefficient. Those are of the electrons alone, and count the undoped crystal's own among them.", "The values without an axis are for grains of all orientations side by side.", "While one sign of carrier conducts, the coefficient depends on how the relaxation time changes with energy, and not on its length. The second set of values has scattering in proportion to the density of states, which in doped crystals missed measurements by more, nearly always falling short, and sometimes had the wrong sign. Among undoped semimetals it had the measured sign in CoSi, NbP, NbAs, TaAs and ScAs, but on r²SCAN's bands not in Fe₂VAl.", "Doping only moves the Fermi level in the static crystal's bands, which is crude at 10²¹ per cm³. Phonon drag and polarons are left out, and whether the crystal can be so doped or so heated isn't calculated."], "caution": "Some of these results are doubtful; see the notes after them.", "structure": {"cell": {"a": 7.305, "c": 4.472}, "sites": [["Ca", "3f", 0.4189, 0, 0], ["Cd", "3g", 0.7454, 0, 0.5], ["Ge", "1a", 0, 0, 0], ["Ge", "2d", "1/3", "2/3", 0.5]], "relaxed_in": "r²SCAN", "starting_structure": "a calculated one from the Materials Project"}, "values": {"net_doping_per_cm3": [1e+18, 1e+19, 1e+20, 1e+21], "seebeck_coefficient_microvolt_per_K": {"300 K": [-22, -25, -64, -50], "600 K": [-66, -69, -99, -84], "900 K": [-80, -83, -106, -103]}, "seebeck_coefficient_with_scattering_by_density_of_states_microvolt_per_K": {"300 K": [17, 18, 34, -39], "600 K": [18, 19, 21, -42], "900 K": [8, 8, 9, -34]}, "seebeck_coefficient_by_axis_microvolt_per_K": {"a": {"300 K": [-33, -38, -91, -48], "600 K": [-94, -98, -128, -82], "900 K": [-108, -111, -131, -101]}, "c": {"300 K": [-11, -13, -33, -55], "600 K": [-33, -36, -61, -89], "900 K": [-45, -48, -71, -106]}}, "conductivity_over_relaxation_time_1e18_per_ohm_m_s": {"300 K": [17, 17, 20, 93], "600 K": [21, 21, 25, 89], "900 K": [26, 27, 30, 85]}, "conductivity_over_relaxation_time_by_axis_1e18_per_ohm_m_s": {"a": {"300 K": [12, 12, 16, 96], "600 K": [16, 17, 21, 89], "900 K": [22, 22, 26, 82]}, "c": {"300 K": [26, 26, 29, 87], "600 K": [29, 29, 32, 89], "900 K": [35, 35, 38, 90]}}, "undoped_seebeck_coefficient_microvolt_per_K": {"300 K": -21, "600 K": -65, "900 K": -80}, "undoped_seebeck_coefficient_with_scattering_by_density_of_states_microvolt_per_K": {"300 K": 17, "600 K": 18, "900 K": 8}, "undoped_seebeck_coefficient_by_axis_microvolt_per_K": {"a": {"300 K": -32, "600 K": -94, "900 K": -108}, "c": {"300 K": -11, "600 K": -33, "900 K": -45}}, "undoped_conductivity_over_relaxation_time_1e18_per_ohm_m_s": {"300 K": 17, "600 K": 20, "900 K": 26}, "undoped_conductivity_over_relaxation_time_by_axis_1e18_per_ohm_m_s": {"a": {"300 K": 12, "600 K": 16, "900 K": 22}, "c": {"300 K": 25, "600 K": 29, "900 K": 35}}, "undoped_carriers_of_each_sign_per_cm3": {"300 K": 6.4e+19, "600 K": 9.7e+19, "900 K": 1.5e+20}, "fermi_level_above_the_conduction_band_bottom_eV": {"300 K": [0.19, 0.19, 0.23, 0.38], "600 K": [0.16, 0.16, 0.2, 0.37], "900 K": [0.13, 0.14, 0.17, 0.35]}, "conductivity_mass_in_electron_masses": {"300 K": [0.2, 0.2, 0.23, 0.3], "600 K": [0.24, 0.24, 0.26, 0.32], "900 K": [0.28, 0.28, 0.29, 0.35]}, "seebeck_mass_in_electron_masses": {"300 K": [0.5, 0.54, 1.0, 1.7], "600 K": [0.94, 0.97, 1.2, 1.5], "900 K": [1.2, 1.2, 1.3, 1.4]}, "highest_power_factor_over_relaxation_time_1e10_W_per_m_K2_s": {"300 K": 34, "600 K": 70, "900 K": 92}, "doping_at_that_power_factor_per_cm3": {"300 K": 5e+20, "600 K": 7e+20, "900 K": 8e+20}, "seebeck_coefficient_at_that_power_factor_microvolt_per_K": {"300 K": -82, "600 K": -105, "900 K": -113}, "overlap_of_these_bands_eV": 0.28}, "ground_state": {"method": "r²SCAN", "program": "dft", "energy_above_hull_meV_per_atom": 0, "magnetic_order": "none"}, "notes_on_the_results": {"notes": ["The undoped crystal's own electrons and holes change the coefficient by 10 μV/K or more up to 10²⁰ per cm³ at 300 K, up to 10²⁰ at 600 K and up to 10²⁰ at 900 K, and the second set's often at heavier doping and lower temperature too. Those values hang on the overlap, and on giving electrons and holes the same relaxation time. r²SCAN can close a real gap. HSE06 gives these bands no gap.", "The bands have an overlap of 0.28 eV, against an overlap of 0.29 eV without spin–orbit coupling. A narrow gap or an overlap can change much with the method, and these results with it.", "Within 0.3 eV of their bottom, the conduction bands have minima at K (2 valleys), at a point near k = (0.2, 0.2, 0.43) (one valley, in one spin–orbit branch, 0.26 eV higher) and at a point near k = (0.2, 0.2, 0.5) (6 valleys, in one spin–orbit branch, 0.27 eV higher). Here k is in the reciprocal axes of the conventional cell. Valleys with a barrier of under 15 meV between them count as one. Where the coupling parts the spins, a valley that is named for a point may lie beside it.", "If the real crystal has a gap, even HSE06 may leave it too narrow or closed, since the structure was relaxed without one, which can move the bonds that set it.", "The undoped values hang on the overlap, and the coefficient above all on the assumption that electrons and holes have the same relaxation time. At 300, 600 and 900 K the two sets disagree even in its sign, so the bands alone don't settle it.", "The highest power factor is sought among the dopings of 10¹⁷ to 10²¹ per cm³ that give the coefficient the carriers' own sign, and leave the Fermi level within 0.5 eV of the overlap. At 300 K its coefficient is under 100 μV/K in size, so the carriers' own conduction of heat would leave a poor thermoelectric."]}, "run_times": {"this_property": ["r²SCAN+SOC single point with band energies, 4 runs (9 atoms, 324 k-points): from 18 s (bands at 25 k-points) to 50 s (bands at 197 k-points) on 16 vCPUs (AMD EPYC), summing to 2.4 min.", "BoltzTraP2, band interpolation and Boltzmann transport (9 atoms, 16 bands, 372 irreducible k-points): 28 s on 4 vCPUs (AMD EPYC).", "BoltzTraP2, band interpolation and search for valleys (9 atoms, 16 bands, 372 irreducible k-points): 17 s on 4 vCPUs (AMD EPYC).", "Together these used 41 vCPU-minutes."]}}